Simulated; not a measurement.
{"property": "hyperfine couplings of a paramagnetic defect, as ESR and ENDOR would see them", "host": "monoclinic ZrO₂", "formula": "ZrO2", "defect": "Ge on a site of Zr next to Y on a site of Zr", "symbol": "Ge_Zr–Y_Zr", "charge": 0, "spin_S": "1/2", "method": "Every coupling is calculated by DFT, and not measured, in the plane-wave PAW program VASP 6.6.1 (a patched build), with the tensors as in Szász, Hornos, Marsman and Gali (Phys. Rev. B 88, 075202). Each is under its method's name: the screened hybrid HSE06; DD-PBE0, an unscreened hybrid with a share of 1/ε∞ = 0.206 of exact exchange (with ε∞ from r²SCAN in our DFT code); the meta-GGA r²SCAN; or the GGA PBEsol. With less exact exchange a trapped carrier tends to spread further. The cell has 144 sites, on r²SCAN's lattice from our DFT code, with the Γ point alone, a cutoff of 400 eV and the PAW files Ge_d_GW, O, Y_sv and Zr_sv_GW. The starting structure and the spin came from an earlier search over sites, shapes and spins, in r²SCAN and HSE06 in our DFT code. HSE06 relaxed it at that spin, aiming at forces under 0.05 eV/Å. Each method was then made self-consistent at that one structure and spin, from HSE06's orbitals. The contact term includes VASP's perturbative term for the core's polarisation at O, which VASP finds with a GGA's potential in every method. It leaves out the frozen core's polarisation at Ge, Y and Zr. The calculation is scalar-relativistic, with no spin–orbit coupling, and so has no g shift and no orbital term. It has no vibrations either. Nuclear spins, moments and abundances are from EasySpin's table, after Stone (IAEA INDC(NDS)-0658 and 0650).", "lab_check": "For nuclei other than transition-metal guests' own, the method passed its check against 73 measured couplings of 45 centres: HSE06's median error in a coupling's size was 7%, with 65 within 30%. DD-PBE0's was 7%, r²SCAN's 10% and PBEsol's 19%. HSE06's median error in 16 measured quadrupole couplings' sizes was 8%, and 58 of 71 centres had the point group of their source's model. Signs weren't checked, and many of the measured values were read from abstracts or from others' tables. Another 8 measured centres have no finished calculation.", "known_error": "In tests in HSE06 on a few centres, the largest coupling of the atom with the most spin changed by up to 7% in a cell twice as large (5 centres, in SiC, AlN, Si₃N₄ and HfO₂), by up to 3% with a higher cutoff and finer grids (9 centres), and by under 1% when relaxed further (10). In the first two of those tests, weaker couplings changed by up to 11% and 6%. All of those were at the Γ point. For five more centres in smaller cells of InGaZnO₄, In₂O₃ and ZnO, three of them at a mean-value point, the higher cutoff and finer grids changed none by over 4%. In narrower gaps the spin reaches further, and the errors are larger: for Se⁺ in Si, in PBEsol, 512 sites on a mesh changed the nearest Si's coupling by about 20%, and a weaker one by over a factor of two. Each PAW file was tested on a few small radicals or free ions, against all-electron X2C in PySCF in the same functional, with the coupling's operator by our own code. Each isotope below has VASP's error in a for the worst test with s-like spin, and for the worst with pure p or d spin, whose a comes from polarisation alone, where there was such a test. Those errors are percentages of the all-electron HSE06 value, and a positive one lies on the side away from zero. With p or d spin, much of r²SCAN's and PBEsol's difference from HSE06 in a is this error in the core's treatment, so b and the atoms' spins compare the functionals more fairly. The field gradients weren't tested in that way. Quadrupole couplings of B, Zn, Ga, Ge and In may be somewhat off. Searching 61 defects again, with three times the random moves, found a lower state at 7 of their 183 stable charges (4%).", "definitions": "Couplings are for H = S·A·I, with the state's whole spin S, and include the sign of the isotope's magnetic moment. The isotropic part a is the contact term. The axial part b is half of the dipolar principal value of largest size, so an axial tensor has a + 2b along its axis and a − b across it. At g = 2, 28.0 MHz splits a line by 1 mT. Vzz is the electric field gradient's principal value of largest size, and η is |Vxx − Vyy|/|Vzz|. In the methods other than HSE06, b and Vzz are from the principal values whose axes lie nearest to HSE06's. An atom's spin is the net spin, in electrons, of all the space that is nearer to it than to any other atom, so a vacancy's is shared among its neighbours. The parts by angular momentum are those within its PAW sphere, which misses much of a diffuse orbital and can take in some of a neighbour's. Places are in Å from the defect's middle. They and the axes are in the Cartesian frame of the primitive cell below. A small v is a vacancy.", "notes": ["The search met a lower state, at this charge or another, in which the host had rearranged further or another defect had formed. That state wasn't taken as a start.", "A small a of Zr is rough, and wasn't used in finding the point group. The couplings were calculated with VASP's fine grid doubled. "], "structure_in_HSE06": {"in_words": "One Ge lies 0.31 Å from a 7-fold site of Zr, with 6 O at 1.86 to 2.02 Å. One Y lies on a 7-fold site of Zr, with 7 O at 2.16 to 2.59 Å. Those two atoms are 3.99 Å apart.", "atoms_as_element_x_y_z_spin": ["Ge 1.42 1.37 -0.32 -0.01", "Y -1.42 -1.37 0.32 0.01", "O -0.21 2.28 -0.40 0.01", "O 0.77 -0.05 0.72 0.44", "O 0.67 0.54 -1.90 0.00", "O 2.15 2.39 1.16 0.00", "O 2.45 2.70 -1.32 0.00", "O 2.92 0.18 -0.95 0.00", "O -0.21 -2.98 -0.45 0.00", "O -2.20 0.14 -1.12 0.00", "O -0.63 -2.11 2.27 0.00", "O -3.06 -2.57 1.37 0.00", "O -2.62 0.19 1.59 0.00", "O -2.63 -2.51 -1.34 0.00", "O 2.70 -0.10 1.78 0.53"]}, "spin_on_all_atoms_by_element": {"HSE06": {"Ge": -0.01, "O": 1.03, "Y": 0.01, "Zr": -0.03}, "DD-PBE0": {"Ge": -0.01, "O": 1.03, "Y": 0.01, "Zr": -0.03}, "r²SCAN": {"Ge": -0.01, "O": 1.03, "Y": 0.01, "Zr": -0.03}, "PBEsol": {"Ge": 0.0, "O": 1.01, "Y": 0.01, "Zr": -0.02}}, "isotopes": {"⁸⁹Y": {"I": "1/2", "γ/2π_MHz/T": -2.095, "natural_abundance_percent": 100.0, "tests_on_radicals": {"with pure d spin": "none", "with s-like spin": {"all_electron_a_in_HSE06_MHz": -782, "VASP's_error_percent": {"HSE06": 3, "r²SCAN": 4, "PBEsol": 3}}, "VASP's_error_in_b_in_HSE06_percent": 8}}, "⁷³Ge": {"I": "9/2", "γ/2π_MHz/T": -1.49, "Q_barn": -0.19, "natural_abundance_percent": 7.73, "tests_on_radicals": {"with s-like spin": {"all_electron_a_in_HSE06_MHz": -209, "VASP's_error_percent": {"HSE06": -3, "r²SCAN": -4, "PBEsol": 0}}, "with pure p spin": {"all_electron_a_in_HSE06_MHz": -60.2, "VASP's_error_percent": {"HSE06": -12, "r²SCAN": -18, "PBEsol": 1}}, "VASP's_error_in_b_in_HSE06_percent": -1}}, "¹⁷O": {"I": "5/2", "γ/2π_MHz/T": -5.774, "Q_barn": -0.0256, "natural_abundance_percent": 0.038, "tests_on_radicals": {"with s-like spin": {"all_electron_a_in_HSE06_MHz": -275, "VASP's_error_percent": {"HSE06": 3, "r²SCAN": 15, "PBEsol": 6}}, "with pure p spin": {"all_electron_a_in_HSE06_MHz": -58.8, "VASP's_error_percent": {"HSE06": 5, "r²SCAN": 69, "PBEsol": 19}}, "VASP's_error_in_b_in_HSE06_percent": 2}}, "⁹¹Zr": {"I": "5/2", "γ/2π_MHz/T": -3.975, "Q_barn": -0.176, "natural_abundance_percent": 11.22, "tests_on_radicals": {"with pure d spin": {"all_electron_a_in_HSE06_MHz": 241, "VASP's_error_percent": {"HSE06": 16, "r²SCAN": 58}}, "with s-like spin": {"all_electron_a_in_HSE06_MHz": -255, "VASP's_error_percent": {"HSE06": -12, "r²SCAN": -9, "PBEsol": -10}}, "VASP's_error_in_b_in_HSE06_percent": 0}}}, "about_the_shells": "No symmetry was imposed on the runs. The approximate point group has those of the crystal's operations that keep the nearby atoms within 0.07 Å (0.2 Å in a flexible network, if its bonds match), and the main spins and their couplings within 15%, in HSE06 or on a mesh if one was run. Spins and tensors are averaged over it, since the supercell and its k-point often have less symmetry than the defect. Where they split like nuclei by more than that, the group found is too low. A shell is the nuclei of one element that lie about as far from the defect's middle and whose principal values match within about 5% of the largest, by symmetry or by chance. Its values are their mean, and its place, neighbours and axis are those of one of them. Only the defect's own atoms, those with the most spin and the most strongly coupled are given, and none that lies nearly as close to the defect's image in the next cell. The values are for one frozen structure, whose spin can be gathered on fewer atoms than ESR finds. A real centre that hops or tunnels between like distortions shows their average, and one on another of the host's sites may differ.", "approximate_point_group": "C1", "shells": [{"nucleus": "⁸⁹Y", "count": 1, "role": "the defect's own", "place_Å": "-1.42 -1.37 0.32", "from_the_nearest_atom_with_the_most_spin_Å": 4.55, "neighbours": "7 O at 2.16 to 2.59 Å", "spin_on_each_atom": {"HSE06": 0.005, "DD-PBE0": 0.006, "r²SCAN": 0.005, "PBEsol": 0.007}, "spin_in_its_sphere_in_HSE06": {"s": 0.001, "p": 0.005, "d": 0.002, "f": 0.001}, "isotropic_a_MHz": {"HSE06": -5.52, "DD-PBE0": -5.67, "r²SCAN": -6.16, "PBEsol": -5.59}, "axial_b_MHz": {"HSE06": -1.37, "DD-PBE0": -1.4, "r²SCAN": -1.56, "PBEsol": -1.55}, "principal_values_in_HSE06_MHz": [-8.26, -4.18, -4.13], "axis_of_b_in_HSE06": "0.82 0.55 0.14"}, {"nucleus": "⁷³Ge", "count": 1, "role": "the defect's own", "place_Å": "1.42 1.37 -0.32", "from_the_nearest_atom_with_the_most_spin_Å": 2.87, "neighbours": "6 O at 1.86 to 2.02 Å", "spin_on_each_atom": {"HSE06": -0.005, "DD-PBE0": -0.005, "r²SCAN": -0.005, "PBEsol": -0.004}, "spin_in_its_sphere_in_HSE06": {"s": -0.002, "p": -0.004, "d": -0.001}, "isotropic_a_MHz": {"HSE06": 5.2, "DD-PBE0": 4.95, "r²SCAN": 5.43, "PBEsol": 5.13}, "axial_b_MHz": {"HSE06": 0.2, "DD-PBE0": 0.18, "r²SCAN": 0.21, "PBEsol": 0.14}, "principal_values_in_HSE06_MHz": [5.6, 5.05, 4.95], "axis_of_b_in_HSE06": "0.42 0.69 -0.58", "quadrupole_coupling_eQVzz/h_MHz": {"HSE06": -4.38, "DD-PBE0": -4.34, "r²SCAN": -4.26, "PBEsol": -4.23}, "η_in_HSE06": 0.81}, {"nucleus": "¹⁷O", "count": 1, "role": "the one with the most spin in HSE06", "place_Å": "2.70 -0.10 1.78", "neighbours": "3 Zr at 2.12 to 2.18 Å and 1 O at 2.20 Å", "spin_on_each_atom": {"HSE06": 0.527, "DD-PBE0": 0.519, "r²SCAN": 0.503, "PBEsol": 0.459}, "spin_in_its_sphere_in_HSE06": {"s": 0.011, "p": 0.451}, "isotropic_a_MHz": {"HSE06": -64.4, "DD-PBE0": -59.3, "r²SCAN": -87.5, "PBEsol": -40.9}, "core's_part_of_a_in_HSE06_MHz": 73.3, "axial_b_MHz": {"HSE06": -85.3, "DD-PBE0": -83.9, "r²SCAN": -81.3, "PBEsol": -71.9}, "principal_values_in_HSE06_MHz": [-235, 21.0, 20.8], "axis_of_b_in_HSE06": "0.75 -0.24 0.61", "quadrupole_coupling_eQVzz/h_MHz": {"HSE06": -7.98, "DD-PBE0": -7.81, "r²SCAN": -7.38, "PBEsol": -6.36}, "η_in_HSE06": 0.17}, {"nucleus": "¹⁷O", "count": 1, "place_Å": "0.77 -0.05 0.72", "from_the_nearest_atom_with_the_most_spin_Å": 2.2, "neighbours": "1 Ge at 1.87 Å, 1 Zr at 2.19 Å and 1 Y at 2.59 Å", "spin_on_each_atom": {"HSE06": 0.445, "DD-PBE0": 0.442, "r²SCAN": 0.427, "PBEsol": 0.407}, "spin_in_its_sphere_in_HSE06": {"s": 0.01, "p": 0.377}, "isotropic_a_MHz": {"HSE06": -53.5, "DD-PBE0": -49.1, "r²SCAN": -71.8, "PBEsol": -33.6}, "core's_part_of_a_in_HSE06_MHz": 61.6, "axial_b_MHz": {"HSE06": -71.2, "DD-PBE0": -70.5, "r²SCAN": -68.1, "PBEsol": -62.3}, "principal_values_in_HSE06_MHz": [-196, 18.4, 17.1], "axis_of_b_in_HSE06": "0.90 -0.09 0.42", "quadrupole_coupling_eQVzz/h_MHz": {"HSE06": 8.11, "DD-PBE0": 8.03, "r²SCAN": 7.65, "PBEsol": 7.34}, "η_in_HSE06": 0.47}, {"nucleus": "⁹¹Zr", "count": 1, "place_Å": "1.01 -1.01 2.67", "from_the_nearest_atom_with_the_most_spin_Å": 2.12, "neighbours": "7 O at 2.02 to 2.36 Å", "spin_on_each_atom": {"HSE06": -0.019, "DD-PBE0": -0.018, "r²SCAN": -0.016, "PBEsol": -0.012}, "spin_in_its_sphere_in_HSE06": {"s": -0.003, "p": -0.001, "d": -0.014}, "isotropic_a_MHz": {"HSE06": 14.9, "DD-PBE0": 13.2, "r²SCAN": 11.0, "PBEsol": 8.24}, "axial_b_MHz": {"HSE06": -0.9, "DD-PBE0": -0.88, "r²SCAN": -0.9, "PBEsol": -0.98}, "principal_values_in_HSE06_MHz": [16.2, 15.4, 13.1], "axis_of_b_in_HSE06": "0.17 0.51 0.84", "quadrupole_coupling_eQVzz/h_MHz": {"HSE06": -40.6, "DD-PBE0": -40.6, "r²SCAN": -40.1, "PBEsol": -40.6}, "η_in_HSE06": 0.62}, {"nucleus": "¹⁷O", "count": 1, "place_Å": "4.94 0.47 3.28", "from_the_nearest_atom_with_the_most_spin_Å": 2.76, "neighbours": "3 Zr at 2.06 to 2.15 Å", "spin_on_each_atom": {"HSE06": 0.016, "DD-PBE0": 0.017, "r²SCAN": 0.021, "PBEsol": 0.025}, "spin_in_its_sphere_in_HSE06": {"s": 0.001, "p": 0.014}, "isotropic_a_MHz": {"HSE06": -3.31, "DD-PBE0": -3.14, "r²SCAN": -4.31, "PBEsol": -2.21}, "core's_part_of_a_in_HSE06_MHz": 2.34, "axial_b_MHz": {"HSE06": -3.0, "DD-PBE0": -3.11, "r²SCAN": -3.73, "PBEsol": -4.18}, "principal_values_in_HSE06_MHz": [-9.31, -0.38, -0.25], "axis_of_b_in_HSE06": "0.75 0.47 0.46", "quadrupole_coupling_eQVzz/h_MHz": {"HSE06": -0.6, "DD-PBE0": -0.56, "r²SCAN": -0.44, "PBEsol": -0.39}, "η_in_HSE06": 0.51}, {"nucleus": "¹⁷O", "count": 1, "place_Å": "4.47 -2.16 2.21", "from_the_nearest_atom_with_the_most_spin_Å": 2.74, "neighbours": "3 Zr at 2.05 to 2.17 Å", "spin_on_each_atom": {"HSE06": 0.016, "DD-PBE0": 0.018, "r²SCAN": 0.023, "PBEsol": 0.028}, "spin_in_its_sphere_in_HSE06": {"p": 0.015}, "isotropic_a_MHz": {"HSE06": -2.77, "DD-PBE0": -2.65, "r²SCAN": -4.02, "PBEsol": -2.19}, "core's_part_of_a_in_HSE06_MHz": 2.43, "axial_b_MHz": {"HSE06": -3.1, "DD-PBE0": -3.25, "r²SCAN": -4.05, "PBEsol": -4.6}, "principal_values_in_HSE06_MHz": [-8.96, 0.36, 0.31], "axis_of_b_in_HSE06": "-0.65 0.76 -0.02", "quadrupole_coupling_eQVzz/h_MHz": {"HSE06": -0.63, "DD-PBE0": -0.6, "r²SCAN": -0.49, "PBEsol": -0.48}, "η_in_HSE06": 0.87}, {"nucleus": "⁹¹Zr", "count": 1, "place_Å": "3.65 -1.44 0.33", "from_the_nearest_atom_with_the_most_spin_Å": 2.18, "neighbours": "7 O at 2.07 to 2.21 Å", "spin_on_each_atom": {"HSE06": -0.006, "DD-PBE0": -0.006, "r²SCAN": -0.006, "PBEsol": -0.005}, "spin_in_its_sphere_in_HSE06": {"s": -0.001, "d": -0.004}, "isotropic_a_MHz": {"HSE06": 6.04, "DD-PBE0": 5.82, "r²SCAN": 5.88, "PBEsol": 5.18}, "axial_b_MHz": {"HSE06": 0.32, "DD-PBE0": 0.3, "r²SCAN": 0.33, "PBEsol": 0.26}, "principal_values_in_HSE06_MHz": [6.69, 5.98, 5.45], "quadrupole_coupling_eQVzz/h_MHz": {"HSE06": -26.3, "DD-PBE0": -26.4, "r²SCAN": -26.5, "PBEsol": -26.5}, "η_in_HSE06": 0.55}], "agreement_between_methods": {"about": "Each is against HSE06. The overlap is 1 − Σ|s − s′|/Σ(|s| + |s′|) over all atoms, and is 1 where their spins are the same. The counts and the mean are over the shells above that have a principal value of 5 MHz or more in HSE06, and the mean is of the changes' sizes, in the principal value whose axis lies nearest to that of HSE06's largest. DD-PBE0 has nearly HSE06's share of exact exchange in this host, so their agreement is little test.", "DD-PBE0": {"overlap_of_the_atoms'_spins": 0.99, "shells_with_the_same_sign_of_a": "8 of 8", "same_strongest_shell": true, "mean_change_in_the_largest_principal_value_percent": 4}, "r²SCAN": {"overlap_of_the_atoms'_spins": 0.96, "shells_with_the_same_sign_of_a": "8 of 8", "same_strongest_shell": true, "mean_change_in_the_largest_principal_value_percent": 15}, "PBEsol": {"overlap_of_the_atoms'_spins": 0.9, "shells_with_the_same_sign_of_a": "8 of 8", "same_strongest_shell": true, "mean_change_in_the_largest_principal_value_percent": 18}}, "host_crystal": {"space_group": "P2_1/c", "primitive_cell_Å": ["5.1534 0.0000 -0.0098", "0.0000 5.2249 0.0000", "-0.8617 0.0000 5.2606"], "supercell_matrix": [[-1, -2, -1], [1, -2, 1], [-2, 1, 1]], "nearest_image_Å": 12.5}, "run_times": ["a rough start in PBEsol or PBEsol+U, an HSE06 relaxation, and the couplings in HSE06 and then in the three other methods, in VASP (144 atoms): 8,465 s on 16 vCPUs (Intel Xeon)."]}